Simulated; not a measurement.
{"material": "amorphous SiO₂/largely crystalline HfO₂ with an oxide layer of W, at 3.6×10¹⁴ cations/cm²", "family": "thinner and thicker dipole layers between amorphous silica and largely crystalline hafnia", "design": {"dopant": "W", "codopant": null, "share": 50, "cations": 4}, "added_cations_1e14_per_cm2": {"W": 3.63}, "method": "Learned potentials made this structure. NEP89 quenched the two films, and PET-MAD relaxed them, and then, with every mass set to 25 u, melted the middle of the stack at 5000 K, held it at 3200 K for 4.5 ps, cooled it to 1400 K in 9 ps and then to 100 K, and relaxed it. r²SCAN at 500 eV (PAW, Γ point, dipole correction) then relaxed it for up to 12 steps, towards 0.12 eV/Å. Atoms tagged 0 stayed where the potentials put them, and those tagged 2 moved as one body. The undoped stacks' and crystalline oxides' values were calculated beforehand in the DFT code, with the same PAW files. A threshold shift is the vacuum step of a blank, which is the same stack with a layer of HfO₂, less this stack's. The blank's layer has as many cations as this one. What HSE06 adds to the blank is taken from a blank with eight. No cell was tested for whether bonds still join the silica to the hafnia.", "check_against_measurements": "At this dose the method failed its check. With La, Al and Y, mean shifts from the blank were 0.165 V off, where predicting no shift gives 0.166, though the three came out in the measured order. From the stack with no layer, which wasn't the check's zero, they were 0.05 V off. The measured values were interpolated or scaled from other doses, and the other elements and quantities are unchecked at this one. No measured shift was compared for W.", "limits": "There is no silicon channel, gate metal or fixed charge, and the layer was put at the interface by hand. The potentials have no explicit long-range electrostatics. PET-MAD's energies favour large dipoles more than r²SCAN's do, so it probably exaggerates differences between layers. The slab's free faces can set its gap. The melt's height is fixed by an assumed volume for each oxide, which the added thickness mostly repeats.", "note": "This is one small glass. Its step scatters from glass to glass by 0.6 to 1.2 V, depending on the layer, so only the mean of many is a prediction. A state's shares are as the DFT code divides it among the atoms, and another division would give other shares.", "zero_of_the_shifts": "The blank only adds HfO₂ to HfO₂, which should shift nothing, yet its vacuum step lies 0.21 ± 0.05 V from that of the stack with no layer, for an unknown cause. So the zero of these shifts is unsure by about that much, and those from the blank were mostly more negative than the measured ones. This layer's mean shift is negative from the blank and positive from the stack with no layer, so the calculation doesn't show which way it moves a threshold.", "threshold_shift_of_all_cells_V": {"mean": -0.189, "standard_error": 0.075, "cells": 126, "mean_from_the_stack_with_no_layer": 0.023}, "r2SCAN": {"vacuum_step_hafnia_less_silica_eV": -1.871, "slab_gap_eV": 3.354, "highest_filled_state_shares": {"O": 0.95, "Si": 0.02, "Hf": 0.03, "W": 0.0}, "lowest_empty_state_shares": {"O": 0.39, "Si": 0.0, "Hf": 0.06, "W": 0.55}, "threshold_shift_V": -0.007, "largest_force_left_eV_per_angstrom": 0.101, "dopants": {"W": {"effective_coordination_number": 4.44, "oxygen_bond_angstrom": 1.839, "share_of_its_oxygens_on_Si": 0.05, "share_of_its_oxygens_on_Hf": 0.8}}, "Si_O_Si_bridges": 46, "oxygens_on_one_Si": 4, "O_O_bonds": 0}, "structure_from_the_learned_potentials": {"cell_angstrom": [10.5, 10.5, 29.0], "elements": "O Si Si O O Si Si O O Si O O O O O O Si Si O O O O O Si O O O O O Si O O Si Si Si O O O O O Si O Si O O Si O Si O O O O O O Si Si Si O Si O Si O O O O O Si Si Si O O O O O Hf O O O O O Hf O Hf O Hf O O O O Hf O O O O O Hf O Hf Hf O Hf O O Hf Hf O O O O Hf O O Hf O O Hf Hf O Hf Hf O Hf Hf O O O Hf O O O O Hf O Hf O O Hf Hf O O O O O O W O O O W W O O O O O O O O O W", "tags": "1000100101101101111100110000111110100111001011001001100111001011001001112222122121212212112222211222212112121122122112121111112121122112221111111111111111111111", "positions_angstrom": [[0.591, 4.226, 10.447], [0.858, 0.258, 6.707], [0.683, 7.931, 6.359], [0.767, 7.976, 7.989], [6.511, 3.478, 11.888], [5.648, 7.048, 6.614], [1.409, 3.101, 6.772], [4.098, 6.018, 12.366], [6.904, 7.275, 5.561], [2.876, 1.7, 11.96], [0.246, 9.546, 12.253], [8.52, 2.298, 8.235], [4.368, 1.937, 11.43], [6.292, 0.861, 12.681], [2.857, 6.079, 8.079], [2.643, 0.149, 12.379], [2.557, 6.483, 12.277], [5.962, 2.003, 11.58], [9.311, 7.555, 11.274], [1.953, 9.08, 10.31], [10.346, 3.455, 6.514], [1.143, 9.414, 5.825], [2.479, 2.739, 13.123], [9.522, 9.156, 11.271], [4.306, 6.373, 5.958], [8.108, 4.556, 7.013], [7.948, 8.412, 7.646], [8.141, 2.042, 5.761], [8.16, 9.83, 11.754], [7.77, 2.641, 9.636], [8.883, 5.11, 11.703], [2.146, 6.497, 10.692], [5.763, 7.864, 10.676], [8.178, 8.204, 6.025], [6.817, 9.847, 12.65], [1.36, 10.481, 8.23], [1.685, 6.778, 5.831], [1.958, 2.051, 10.68], [6.375, 8.982, 9.642], [2.359, 8.03, 12.74], [8.206, 0.493, 6.315], [6.148, 6.028, 7.762], [9.887, 3.847, 11.484], [6.993, 0.261, 7.41], [1.68, 5.406, 13.082], [1.828, 9.33, 11.928], [1.627, 2.932, 8.359], [8.802, 3.104, 6.838], [9.943, 9.512, 9.748], [5.395, 8.51, 7.343], [6.852, 3.969, 9.264], [8.967, 2.739, 10.743], [4.559, 7.026, 9.943], [9.749, 0.4, 6.829], [2.838, 5.842, 6.485], [1.888, 3.432, 9.853], [8.396, 6.342, 10.809], [6.794, 6.63, 11.156], [6.639, 9.308, 8.078], [1.596, 1.596, 6.139], [1.438, 3.885, 13.634], [2.412, 4.269, 6.199], [5.702, 8.788, 12.035], [6.698, 1.556, 10.172], [9.667, 7.594, 5.836], [8.064, 9.692, 5.32], [3.272, 6.006, 9.643], [0.899, 9.18, 9.08], [7.376, 5.182, 8.33], [8.432, 6.05, 9.216], [10.494, 3.457, 12.941], [3.247, 4.37, 9.916], [4.513, 6.536, 21.868], [4.182, 8.286, 23.679], [3.034, 10.036, 23.253], [6.991, 4.786, 23.633], [5.776, 1.284, 20.012], [9.436, 8.289, 23.677], [7.034, 10.039, 21.674], [3.951, 7.491, 15.957], [0.37, 1.286, 22.147], [8.618, 3.922, 18.726], [5.627, 4.785, 22.155], [7.099, 4.279, 15.688], [3.037, 3.036, 23.251], [1.739, 4.791, 23.629], [3.023, 1.012, 19.59], [7.04, 6.53, 21.672], [9.756, 5.275, 16.188], [7.06, 10.086, 19.528], [4.51, 3.036, 21.86], [4.508, 10.039, 21.869], [9.761, 6.54, 21.864], [1.738, 1.286, 23.619], [9.435, 4.791, 23.68], [1.875, 9.843, 19.466], [4.949, 6.959, 18.177], [8.29, 6.536, 23.257], [5.625, 1.288, 22.158], [9.433, 1.282, 23.675], [8.288, 3.037, 23.262], [4.953, 3.656, 13.942], [1.785, 3.04, 21.667], [9.893, 1.475, 18.042], [5.455, 2.991, 15.672], [7.04, 3.037, 21.675], [0.496, 1.286, 19.97], [9.761, 3.04, 21.871], [3.459, 9.7, 17.797], [2.695, 4.027, 16.889], [9.754, 10.036, 21.858], [6.994, 8.286, 23.625], [5.832, 6.367, 16.118], [1.785, 10.033, 21.666], [1.789, 6.536, 21.667], [7.014, 2.983, 19.515], [6.533, 6.586, 19.346], [4.179, 1.291, 23.679], [1.868, 2.837, 19.644], [3.037, 6.535, 23.254], [0.9, 4.672, 20.062], [5.718, 5.064, 12.856], [1.384, 6.528, 19.513], [0.997, 2.8, 17.829], [8.385, 8.694, 18.814], [7.249, 9.553, 14.198], [0.376, 4.79, 22.152], [2.936, 8.006, 19.586], [1.741, 8.288, 23.624], [6.021, 4.776, 20.003], [0.289, 10.139, 18.022], [8.288, 10.036, 23.255], [6.991, 1.29, 23.634], [4.466, 1.348, 18.197], [5.999, 8.401, 20.066], [4.181, 4.782, 23.674], [0.374, 8.29, 22.149], [5.623, 8.287, 22.155], [1.618, 3.948, 15.227], [6.046, 10.436, 17.816], [2.514, 5.883, 17.933], [6.053, 2.709, 17.797], [3.734, 2.186, 16.467], [10.096, 6.595, 18.472], [6.984, 10.054, 15.999], [7.311, 5.945, 17.595], [3.527, 3.317, 18.715], [9.112, 2.636, 16.535], [9.946, 8.29, 17.85], [3.315, 7.849, 17.588], [4.507, 4.773, 16.337], [6.315, 6.309, 14.239], [9.411, 8.093, 16.256], [0.47, 8.384, 20.046], [8.521, 0.098, 16.682], [6.514, 8.353, 16.367], [1.455, 8.078, 17.478], [6.024, 1.001, 15.476], [8.301, 1.264, 19.28], [8.528, 4.33, 16.861]]}, "structure_after_r2SCAN": {"cell_angstrom": [10.5, 10.5, 29.0], "elements": "O Si Si O O Si Si O O Si O O O O O O Si Si O O O O O Si O O O O O Si O O Si Si Si O O O O O Si O Si O O Si O Si O O O O O O Si Si Si O Si O Si O O O O O Si Si Si O O O O O Hf O O O O O Hf O Hf O Hf O O O O Hf O O O O O Hf O Hf Hf O Hf O O Hf Hf O O O O Hf O O Hf O O Hf Hf O Hf Hf O Hf Hf O O O Hf O O O O Hf O Hf O O Hf Hf O O O O O O W O O O W W O O O O O O O O O W", "tags": "1000100101101101111100110000111110100111001011001001100111001011001001112222122121212212112222211222212112121122122112121111112121122112221111111111111111111111", "positions_angstrom": [[0.567, 4.131, 10.478], [0.858, 0.258, 6.707], [0.683, 7.931, 6.359], [0.767, 7.976, 7.989], [6.474, 3.392, 11.97], [5.648, 7.048, 6.614], [1.409, 3.101, 6.772], [3.978, 5.839, 12.391], [6.904, 7.275, 5.561], [2.84, 1.622, 11.971], [0.238, 9.484, 12.273], [8.52, 2.298, 8.235], [4.348, 1.873, 11.498], [6.313, 0.773, 12.683], [2.857, 6.079, 8.079], [2.631, 0.068, 12.396], [2.458, 6.367, 12.288], [5.946, 1.922, 11.599], [9.365, 7.478, 11.254], [1.947, 9.033, 10.315], [10.346, 3.455, 6.514], [1.143, 9.414, 5.825], [2.375, 2.656, 13.121], [9.521, 9.082, 11.289], [4.306, 6.373, 5.958], [8.108, 4.556, 7.013], [7.948, 8.412, 7.646], [8.141, 2.042, 5.761], [8.143, 9.671, 11.855], [7.73, 2.617, 9.617], [8.849, 5.049, 11.677], [2.083, 6.425, 10.694], [5.75, 7.825, 10.659], [8.178, 8.204, 6.025], [6.76, 9.734, 12.686], [1.36, 10.481, 8.23], [1.685, 6.778, 5.831], [1.976, 1.972, 10.656], [6.366, 8.958, 9.639], [2.308, 7.925, 12.744], [8.206, 0.493, 6.315], [6.148, 6.028, 7.762], [9.824, 3.769, 11.472], [6.993, 0.261, 7.41], [1.563, 5.303, 13.112], [1.813, 9.249, 11.938], [1.627, 2.932, 8.359], [8.802, 3.104, 6.838], [9.943, 9.503, 9.778], [5.395, 8.51, 7.343], [6.852, 3.969, 9.264], [8.906, 2.663, 10.741], [4.521, 6.98, 9.986], [9.749, 0.4, 6.829], [2.838, 5.842, 6.485], [1.876, 3.375, 9.867], [8.39, 6.305, 10.802], [6.807, 6.633, 11.138], [6.639, 9.308, 8.078], [1.596, 1.596, 6.139], [1.297, 3.768, 13.634], [2.412, 4.269, 6.199], [5.628, 8.73, 12.027], [6.643, 1.54, 10.155], [9.667, 7.594, 5.836], [8.064, 9.692, 5.32], [3.237, 5.968, 9.652], [0.899, 9.18, 9.08], [7.376, 5.182, 8.33], [8.446, 6.03, 9.206], [10.377, 3.336, 12.931], [3.223, 4.331, 9.927], [3.966, 6.117, 21.999], [3.636, 7.866, 23.81], [2.487, 9.616, 23.384], [6.444, 4.367, 23.764], [5.23, 0.884, 20.136], [8.889, 7.869, 23.808], [6.487, 9.62, 21.805], [3.437, 7.094, 16.055], [-0.177, 0.867, 22.278], [8.044, 3.684, 18.999], [5.08, 4.366, 22.286], [6.654, 4.006, 15.934], [2.49, 2.616, 23.382], [1.192, 4.372, 23.76], [2.509, 0.604, 19.694], [6.493, 6.111, 21.803], [9.377, 4.856, 16.42], [6.519, 9.705, 19.639], [3.963, 2.617, 21.991], [3.962, 9.619, 22.0], [9.214, 6.12, 21.995], [1.191, 0.867, 23.75], [8.888, 4.372, 23.811], [1.386, 9.424, 19.619], [4.44, 6.589, 18.278], [7.743, 6.117, 23.388], [5.078, 0.869, 22.289], [8.886, 0.862, 23.806], [7.741, 2.618, 23.393], [4.792, 3.422, 14.035], [1.238, 2.621, 21.798], [9.4, 1.029, 18.199], [5.05, 2.682, 15.798], [6.493, 2.617, 21.806], [-0.032, 0.884, 20.102], [9.214, 2.621, 22.002], [2.941, 9.285, 17.887], [2.253, 3.662, 16.992], [9.208, 9.617, 21.989], [6.447, 7.866, 23.756], [5.388, 6.047, 16.256], [1.238, 9.614, 21.797], [1.242, 6.116, 21.798], [6.486, 2.59, 19.663], [5.957, 6.162, 19.51], [3.632, 0.871, 23.81], [1.356, 2.429, 19.758], [2.49, 6.116, 23.386], [0.39, 4.256, 20.181], [5.54, 4.849, 12.978], [0.876, 6.107, 19.629], [0.507, 2.358, 17.935], [7.911, 8.408, 18.945], [7.022, 9.377, 14.266], [-0.171, 4.371, 22.283], [2.428, 7.596, 19.698], [1.194, 7.869, 23.755], [5.43, 4.357, 20.148], [-0.169, 9.713, 18.159], [7.741, 9.616, 23.386], [6.444, 0.871, 23.765], [3.964, 0.97, 18.295], [5.493, 7.996, 20.195], [3.634, 4.362, 23.805], [-0.173, 7.87, 22.28], [5.076, 7.868, 22.286], [1.35, 3.752, 15.236], [5.562, 10.083, 17.903], [2.027, 5.459, 18.067], [5.554, 2.343, 17.935], [3.305, 1.845, 16.551], [9.562, 6.208, 18.652], [6.566, 9.746, 16.051], [6.838, 5.69, 17.77], [3.023, 2.907, 18.837], [8.532, 2.306, 16.839], [9.44, 7.901, 18.003], [2.799, 7.448, 17.68], [4.062, 4.419, 16.451], [6.03, 6.045, 14.429], [8.88, 7.684, 16.42], [-0.033, 7.976, 20.174], [8.074, -0.245, 16.83], [6.005, 8.069, 16.365], [0.937, 7.624, 17.581], [5.608, 0.693, 15.551], [7.78, 0.9, 19.425], [8.07, 4.036, 17.125]]}, "run_times": ["melt and quench of 2 cells with the learned potential PET-MAD, 64 runs (160 atoms): 2,167 to 4,503 s each on 4 vCPUs (AMD EPYC, Intel Xeon).", "r²SCAN relaxation, 128 runs (160 atoms): 120 to 863 s each on 16 vCPUs (AMD EPYC, Intel Xeon).", "HSE06 single point, 4 runs (160 atoms): 440 to 1,287 s each on 16 vCPUs (AMD EPYC, Intel Xeon)."]}